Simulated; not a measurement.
{"formula": "ScZnGa6", "space_group": "Cmmm", "property": "plasma frequency and Fermi velocity", "method": {"name": "r²SCAN", "program": "The DFT code and BoltzTraP2 26.3.1", "known_error": "In our tests on 28 metals, its plasma frequencies missed the measured ones by 13% in the median and were mostly too high, most of all in the magnets Fe and FeSn, at 1.7 and 2.6 times the measured."}, "notes": ["BoltzTraP2 interpolated the bands from 1628 irreducible k-points. The sums over the Fermi surface are at 300 K, without spin–orbit coupling. The plasma frequency is Drude's, unscreened. All electrons are taken to have one mean free path λ, which isn't calculated. Correlations that make electrons heavier are left out."], "structure": {"cell": {"a": 6.304, "b": 10.157, "c": 4.365}, "sites": [["Sc", "2a", 0, 0, 0], ["Zn", "2b", 0.5, 0, 0], ["Ga", "4e", 0.25, 0.25, 0], ["Ga", "4h", 0.2941, 0, 0.5], ["Ga", "4j", 0, 0.2019, 0.5]], "relaxed_in": "r²SCAN", "starting_structure": "a calculated one from the Alexandria database"}, "values": {"plasma_frequency_eV": 6.28, "rms_fermi_velocity_1e5_m_per_s": 9.08, "resistivity_times_mean_free_path_1e-16_ohm_m2": 12.2, "lowest_plasma_frequency_eV": 5.81, "highest_plasma_frequency_eV": 6.92, "resistivity_times_mean_free_path_along_best_axis_1e-16_ohm_m2": 10.0, "resistivity_times_mean_free_path_along_worst_axis_1e-16_ohm_m2": 14.3}, "ground_state": {"method": "r²SCAN", "program": "dft", "energy_above_hull_meV_per_atom": 121, "magnetic_order": "none"}, "notes_on_the_results": {"notes": ["The plasma frequency is 6.92 eV along c, 6.06 along b and 5.81 along a, with a root mean square of 6.28. On their own k-mesh, these sums have 0.32 states per eV and atom at the Fermi level.", "The resistivity times λ is 10.0 × 10⁻¹⁶ Ω m² along c, 13.0 along b and 14.3 along a, with a harmonic mean of 12.2."]}, "run_times": {"this_property": ["r²SCAN single point with band energies (8 atoms, 336 k-points, bands at 105 k-points): 20 s on 4 vCPUs (Intel Xeon).", "r²SCAN single point with band energies, 6 runs (8 atoms, 336 k-points): from 8 s (bands at 320 k-points) to 32 s (bands at 1,628 k-points) on 16 vCPUs, summing to 1.7 min.", "BoltzTraP2, band interpolation and Boltzmann transport, 4 runs (8 atoms, 4 bands): from 9 s (257 irreducible k-points) to 20 s (1,628 irreducible k-points) on 4 vCPUs (AMD EPYC), summing to 50 s.", "Together these used 32 vCPU-minutes."]}}